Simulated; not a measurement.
{"what": "The passage of one Pb atom through monolayer 1H-MoS₂ with two neighbouring empty S columns.", "series": ["Metals through monolayer 1H-MoS₂ with two neighbouring empty S columns (the metal changes)", "Pb through openings in monolayer 1H-MoS₂ (the opening changes)"], "method": "Plane-wave PAW DFT in our DFT code, with a smooth cutoff about 450 eV, Gaussian smearing of 0.01 eV, a dipole correction and a search for lower electronic states at each minimum and top. Structures, and every value that names no other method, are from r²SCAN+rVV10 on Γ alone, at its own lattice constant. The values of HSE06+rVV10, rev-vdW-DF2, RPBE are single points at those structures, and not their own minima or saddles. HSE06's rVV10 has our DFT code's own fitted damping. RPBE has no dispersion. Each value under energies includes the change that r²SCAN+rVV10 gave on a Γ-centred 3×3 k-mesh. The periodic cell is neutral, with one guest, and the sheet free-standing, with no substrate, metal film or field. Energies are static, with no zero-point or thermal terms, and with collinear spin and no spin–orbit coupling.", "search": "The learned potential PET-MAD-S 1.6 proposed the structures: it dropped the atom on up to ten spots of each face (or of one, where they're alike) and put it at 16 random places in the sheet, all within 3.0 Å of the defect's middle, and relaxed 9 ways through, of which 3 had their minima relaxed in DFT. The minima and tops given here were then relaxed in r²SCAN+rVV10, with every atom free and the cell fixed, the tops by a climbing elastic band. The atom was also dropped into the widest channel in r²SCAN+rVV10 itself. The path is the lowest over all those hops, which may be joined through copies by symmetry. Hops that looked far lower than the highest weren't climbed. No path was tried on which the atom stays behind in place of one of the sheet's, so a lower route may exist.", "lab_check": "The barriers are unchecked, as we found no measured one for a metal's passage through a known opening. Against related measurements, mostly on supported sheets or bulk crystals, r²SCAN+rVV10 missed two of our marks. Taking a top under the free atom's energy plus 0.3 eV as passable, it gave 4 of 5 reported outcomes (3 of them inferred with DFT's help), but not the only one that was blocked, Au at bilayer silica. For K on graphene it gave a binding 46% (0.46 eV) stronger, and a height just over 7% lower, than those on graphite, against marks of 25% and 7%. It met our marks on 6 bond lengths in graphene's holes (1.2% off on average; 4 are EXAFS fits of N-doped carbon powders) and on adatoms' sites and magnetism (5 of 6 right, but not Co's site).", "known_errors": "The search can miss a lower path or minimum. A second one, with other random starts and twice the effort, moved 5 of 58 random cases' barriers by over 0.1 eV: one down by 0.4 eV (53%), and four up by 8 to 14%. Another learned potential led DFT to a barrier over 0.1 eV lower in 2 of 27 (by 4 to 5%), and to such a deeper minimum in 1 of 28 (by 7% of its binding). Cells about twice as large moved 10 barriers by 0.05 eV on average (1.5% of their mean, but 45% of the smallest), and their binding energies by up to 7%, though the cases that depend most on the k-mesh weren't among them. In 4 cases VASP, on the same structures, differed by up to 0.02 eV in the barrier (at most 8%) and up to 0.13 eV in the binding energy (29% of that one).", "definitions": "A minimum counts if the guest has pulled none of the sheet's atoms from its place and lies within 3.8 Å of the defect's axis, or else only where no other was found. A landing is the lowest such one that an atom dropped from that side relaxed into, which can lie within the sheet, or at which the proposed paths stopped at over 2.1 Å from the middle on that side, if the way from there has the same top. A barrier is the path's top over that landing, so it leaves out the energy to get away again afterwards. The binding energy is the free atom's and the empty sheet's, less that of the deepest minimum that counts, which needn't lie on the path. A height is over the sheet's middle plane, as that lies about the atom. The solid metal is fcc Pb.", "empty_sheet": {"cell": "Mo27S50", "unstrained_lattice_constant_A": 3.172, "faces_are_alike": true, "widest_straight_channel_radius_to_the_nuclei_A": 1.66, "cell_moment_muB": {"r²SCAN+rVV10": 0.0, "HSE06+rVV10": 0.0, "rev-vdW-DF2": 0.0, "RPBE": 0.0}, "highest_filled_and_lowest_empty_level_from_the_upper_vacuum_eV": {"r²SCAN+rVV10": [-6.01, -5.29], "HSE06+rVV10": [-6.29, -5.13]}, "about": "This is the lowest form that was found from starts near the plain cut. One whose atoms have hopped to other sites could be lower.", "largest_move_as_the_opening_relaxed_A": 0.32}, "free_atom_moment_muB": {"r²SCAN+rVV10": 2.0, "HSE06+rVV10": 2.0, "rev-vdW-DF2": 2.0, "RPBE": 2.0}, "energies": {"barrier_from_above_eV": {"r²SCAN+rVV10": 3.41, "HSE06+rVV10": 2.69, "rev-vdW-DF2": 3.48, "RPBE": 3.95}, "binding_energy_eV": {"r²SCAN+rVV10": 3.51, "HSE06+rVV10": 3.91, "rev-vdW-DF2": 3.47, "RPBE": 2.61}, "top_over_the_free_atom_eV": {"r²SCAN+rVV10": -0.1, "HSE06+rVV10": -1.22, "rev-vdW-DF2": 0.01, "RPBE": 1.34}, "deepest_minimum_over_the_solid_metal_eV": {"r²SCAN+rVV10": -0.41}, "top_over_the_solid_metal_eV": {"r²SCAN+rVV10": 3.0}, "deepest_minimum_over_an_adatom_on_the_perfect_sheet_eV": {"r²SCAN+rVV10": -2.39, "HSE06+rVV10": -2.81, "rev-vdW-DF2": -2.31, "RPBE": -2.01}, "top_over_an_adatom_on_the_perfect_sheet_eV": {"r²SCAN+rVV10": 1.02, "HSE06+rVV10": -0.11, "rev-vdW-DF2": 1.17, "RPBE": 1.93}}, "agreement": {"barrier_from_above": "The 4 functionals span 1.26 eV (37% of r²SCAN+rVV10's value), and agree on the sign.", "binding_energy": "The 4 functionals span 1.30 eV (37% of r²SCAN+rVV10's value), and agree on the sign.", "top_over_the_free_atom": "The 4 functionals span 2.56 eV (2560% of r²SCAN+rVV10's value), and differ in sign."}, "rates": {"about": "log₁₀ of the passages a second of an atom at the upper landing, by Arrhenius's law with an assumed, and not calculated, attempt frequency of 10¹³ per second. It leaves out getting away on the far side, and the atom's leaving by easier ways.", "at_100_C": {"r²SCAN+rVV10": -33.1, "HSE06+rVV10": -23.3, "rev-vdW-DF2": -34.0, "RPBE": -40.3, "spread_in_decades": 17.0}, "at_400_C": {"r²SCAN+rVV10": -12.5, "HSE06+rVV10": -7.1, "rev-vdW-DF2": -13.1, "RPBE": -16.6, "spread_in_decades": 9.4}}, "landing_from_above": {"height_A": 2.48, "nearest_neighbours_A": {"S": [2.95, 2.95], "Mo": [2.99, 3.04, 3.22]}, "guest_hirshfeld_moment_muB": 0.0, "guest_bader_charge_e": 0.6, "largest_move_of_a_sheet_atom_A": 0.32, "cell_moment_muB": {"r²SCAN+rVV10": 0.0, "HSE06+rVV10": 0.0, "rev-vdW-DF2": 0.0, "RPBE": 0.0}, "highest_filled_and_lowest_empty_level_from_the_upper_vacuum_eV": {"r²SCAN+rVV10": [-5.6, -5.01], "HSE06+rVV10": [-5.91, -4.89]}}, "top_of_the_path": {"height_A": 0.0, "nearest_neighbours_A": {"Mo": [2.52, 2.56, 2.62, 3.11]}, "guest_hirshfeld_moment_muB": 0.0, "guest_bader_charge_e": -0.11, "sheet_bonds_opened": ["Mo–Mo from 2.82 to 4.84 Å"], "sheet_bonds_made": ["Mo–S from 3.94 to 2.46 Å", "Mo–S from 3.94 to 2.46 Å"], "largest_move_of_a_sheet_atom_A": 1.64, "cell_moment_muB": {"r²SCAN+rVV10": 0.0, "HSE06+rVV10": 0.0, "rev-vdW-DF2": 0.0, "RPBE": 0.0}, "highest_filled_and_lowest_empty_level_from_the_upper_vacuum_eV": {"r²SCAN+rVV10": [-5.73, -4.78], "HSE06+rVV10": [-6.01, -4.7]}, "energy_of_bending_the_sheet_alone_eV": 4.18}, "path": {"about": "From above to below, in r²SCAN+rVV10, without the finer mesh. Energies count from the landing from above, and the images' include the smearing's entropy.", "steps": [{"minimum_eV": 0.0, "height_A": 2.48, "nearest_neighbours_A": {"S": [2.95, 2.95], "Mo": [2.99, 3.04, 3.22]}}, {"hop": "climbed", "top_eV": 3.4, "images_height_A": [2.48, 2.27, 1.8, 1.0, 0.0, -0.98, -1.78, -2.27, -2.48], "images_eV": [0.0, 1.37, 2.24, 3.05, 3.4, 3.07, 2.26, 1.4, 0.0], "images_cell_moment_muB": [0, 0, 0, 0, 0, 0, 0, 0, 0]}, {"minimum_eV": 0.0, "height_A": -2.48, "nearest_neighbours_A": {"S": [2.95, 2.95], "Mo": [2.99, 3.04, 3.22]}}], "crosses_this_far_from_the_axis_A": 0.8, "higher_paths_tops_eV": [3.72, 3.86]}, "structures": {"about": "Cartesian positions in Å, from r²SCAN+rVV10, of the guest and of 24 of the sheet's atoms about its way.", "cell": [[14.276, 8.242, 0.0], [-14.276, 8.242, 0.0], [0.0, 0.0, 17.0]], "empty": ["Mo 2.15 -0.56 0.00", "S 3.81 -1.35 1.55", "S 3.81 -1.35 -1.55", "S -3.83 1.38 1.56", "S -3.83 1.38 -1.55", "Mo -0.66 -0.38 0.00", "Mo -2.22 2.19 0.00", "S -2.34 4.01 1.55", "S -2.34 4.01 -1.55", "Mo 0.59 2.14 0.00", "S 2.14 1.23 1.56", "S 2.14 1.23 -1.56", "Mo -0.80 4.97 0.00", "S 0.73 3.98 1.55", "S 0.73 3.98 -1.55", "Mo 3.86 2.23 0.00", "Mo -2.27 -3.11 0.00", "S -0.71 -4.01 1.56", "S -0.72 -4.01 -1.55", "Mo 0.79 -3.02 0.00", "S 2.30 -4.03 -1.55", "Mo -3.82 -0.41 0.00", "S -2.11 -1.22 1.58", "S -2.11 -1.22 -1.58"], "landing_from_above": ["Pb -0.61 0.99 2.49", "Mo 2.15 -0.54 0.07", "S 3.83 -1.36 1.59", "S 3.79 -1.33 -1.50", "S -3.78 1.38 1.53", "S -3.80 1.39 -1.55", "Mo -0.51 -0.66 -0.06", "Mo -2.18 2.29 -0.01", "S -2.34 4.07 1.56", "S -2.34 4.07 -1.56", "Mo 0.57 2.26 0.05", "S 2.19 1.30 1.61", "S 2.10 1.23 -1.50", "Mo -0.79 5.03 0.01", "S 0.75 4.08 1.58", "S 0.73 4.02 -1.54", "Mo 3.87 2.25 0.03", "Mo -2.32 -3.18 -0.03", "S -0.74 -4.06 1.53", "S -0.73 -4.05 -1.59", "Mo 0.75 -3.06 -0.02", "S 2.31 -4.03 -1.55", "Mo -3.82 -0.44 -0.02", "S -2.14 -1.34 1.53", "S -2.16 -1.30 -1.58"], "top_of_the_path": ["Pb -0.68 0.50 0.00", "Mo 2.22 -0.62 0.00", "S 3.83 -1.37 1.55", "S 3.83 -1.37 -1.55", "S -3.85 1.43 1.54", "S -3.85 1.43 -1.54", "Mo -0.64 -2.02 0.00", "Mo -2.33 2.54 0.00", "S -2.35 4.22 1.60", "S -2.35 4.22 -1.60", "Mo 0.79 2.60 0.00", "S 2.22 1.31 1.52", "S 2.22 1.31 -1.52", "Mo -0.79 5.13 0.00", "S 0.78 4.25 1.62", "S 0.78 4.25 -1.62", "Mo 3.88 2.27 0.00", "Mo -2.70 -3.38 0.00", "S -0.70 -3.94 1.53", "S -0.69 -3.94 -1.53", "Mo 1.22 -3.43 0.00", "S 2.59 -4.19 -1.68", "Mo -3.94 -0.41 0.00", "S -2.43 -1.51 1.58", "S -2.43 -1.51 -1.58"]}, "run_times": ["relaxation with r²SCAN+rVV10 in our DFT code (3 atoms): 6 s on 8 vCPUs (AMD EPYC).", "starting structures, relaxed by the learned potential PET-MAD-S 1.6 (77 atoms): 58 s on 4 vCPUs (AMD EPYC).", "r²SCAN+rVV10 relaxations in our DFT code, with searches for lower electronic states, 23 runs (77 to 78 atoms): 103 to 561 s each on 16 vCPUs (AMD EPYC, AMD EPYC 9755, Intel Xeon).", "a search for resting places and paths, by the learned potential PET-MAD-S 1.6 (78 atoms): 697 s on 8 vCPUs (Intel Xeon).", "r²SCAN+rVV10 climbing elastic band in our DFT code, with a search for lower electronic states at its top, 4 runs (78 atoms): 675 to 4,769 s each on 16 vCPUs (AMD EPYC, Intel Xeon).", "single points in our DFT code, with searches for lower electronic states, by r²SCAN+rVV10, rev-vdW-DF2, RPBE, 4 runs (1 to 78 atoms): 247 to 1,069 s each on 16 vCPUs (AMD EPYC, AMD EPYC 9755, Intel Xeon).", "HSE06+rVV10 single point in our DFT code, started from r²SCAN+rVV10's, with searches for lower electronic states, 2 runs (78 atoms): 58 to 69 s each on one H100.", "single points in our DFT code, with searches for lower electronic states, by r²SCAN+rVV10 (77 atoms): 655 s on 16 vCPUs (Intel Xeon).", "HSE06+rVV10 single point in our DFT code, started from r²SCAN+rVV10's, with searches for lower electronic states, 2 runs (1 to 77 atoms): 20 to 68 s each on one H200.", "r²SCAN+rVV10 relaxation of the solid metal in our DFT code (1 atoms): 16 s on 8 vCPUs (AMD EPYC)."]}